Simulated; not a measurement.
{"series": "on bare Ta(110): BL₃ dissociates at its bond to L", "what_changes": "the ligand L", "about": "These values are gathered from the members' own records, and the series may have further members that aren't given here. A pair of members is compared in the methods that have both. The methods disagree on it if two put it in opposite orders, each by more than any stated margin, and it's otherwise too close to tell if one is within that margin. Signs are counted likewise. A percentage is null where the mean size is within the margin. Agreement between methods doesn't show that they're right.", "quantities": [{"quantity": "the barrier from the lowest earlier minimum on the surface to the saddle, in eV", "methods_and_checks": ["Plane-wave PAW DFT on slabs in the DFT code, with no zero-point terms. A learned potential proposed the structures, r²SCAN+rVV10 converged them, and any other method is a single point on those. This sort of step missed our check against measurements. Against 10 barriers from the gas to the dissociation of H₂, CH₄ and NH₃ on elemental metals, derived from experiments, r²SCAN+rVV10 was off by 0.34 eV on average (55% of their mean size), and too low in 9. Of 24 differences over 0.3 eV between those cases, r²SCAN+rVV10 had the right sign in 24, and was off by 0.26 eV (35%) on average. Most of the references are for a rigid face, where ours relaxes. That of H₂ on Ru is on the way in from the gas, where ours is a later saddle. No precursor was checked. RPBE has no dispersion term, so can put a state that dispersion binds, as it does a large adsorbed molecule, far too high. The methods' agreement is therefore also counted without it."], "members": [{"member": "Cl", "r²SCAN+rVV10": 0.05, "rev-vdW-DF2": 0.08, "RPBE": 0.12}, {"member": "H (monomer)", "r²SCAN+rVV10": 0.09, "rev-vdW-DF2": 0.08, "RPBE": 0.07}], "agreement": {"margin": 0.03, "all methods but RPBE": {"on_each_member's_sign": {"agree": 2, "disagree": 0}, "on_each_pair's_order": {"agree": 0, "disagree": 0, "too_close_to_tell": 1}}, "all methods": {"on_each_member's_sign": {"agree": 2, "disagree": 0}, "on_each_pair's_order": {"agree": 0, "disagree": 1}}, "rev-vdW-DF2 against r²SCAN+rVV10": {"on_each_member's_sign": {"agree": 2, "disagree": 0}, "on_each_pair's_order": {"agree": 0, "disagree": 0, "too_close_to_tell": 1}, "mean_difference": 0.01, "mean_absolute_difference_as_percent_of_the_mean_size": 28.6, "mean_absolute_difference_in_changes_between_members_as_percent_of_their_mean_size": 100.0}, "RPBE against r²SCAN+rVV10": {"on_each_member's_sign": {"agree": 2, "disagree": 0}, "on_each_pair's_order": {"agree": 0, "disagree": 1}, "mean_difference": 0.025, "mean_absolute_difference_as_percent_of_the_mean_size": 64.3, "mean_absolute_difference_in_changes_between_members_as_percent_of_their_mean_size": 225.0}}}, {"quantity": "the largest rise on the whole way from the reactants to the products, any desorption included, in eV", "methods_and_checks": ["Plane-wave PAW DFT on slabs in the DFT code, with no zero-point terms. A learned potential proposed the structures, r²SCAN+rVV10 converged them, and any other method is a single point on those. This sort of step missed our check against measurements. Against 10 barriers from the gas to the dissociation of H₂, CH₄ and NH₃ on elemental metals, derived from experiments, r²SCAN+rVV10 was off by 0.34 eV on average (55% of their mean size), and too low in 9. Of 24 differences over 0.3 eV between those cases, r²SCAN+rVV10 had the right sign in 24, and was off by 0.26 eV (35%) on average. Most of the references are for a rigid face, where ours relaxes. That of H₂ on Ru is on the way in from the gas, where ours is a later saddle. No precursor was checked. RPBE has no dispersion term, so can put a state that dispersion binds, as it does a large adsorbed molecule, far too high. The methods' agreement is therefore also counted without it."], "members": [{"member": "Cl", "r²SCAN+rVV10": 0.05, "rev-vdW-DF2": 0.08, "RPBE": 0.12}, {"member": "H (monomer)", "r²SCAN+rVV10": 0.09, "rev-vdW-DF2": 0.08, "RPBE": 0.07}], "agreement": {"margin": 0.03, "all methods but RPBE": {"on_each_member's_sign": {"agree": 2, "disagree": 0}, "on_each_pair's_order": {"agree": 0, "disagree": 0, "too_close_to_tell": 1}}, "all methods": {"on_each_member's_sign": {"agree": 2, "disagree": 0}, "on_each_pair's_order": {"agree": 0, "disagree": 1}}, "rev-vdW-DF2 against r²SCAN+rVV10": {"on_each_member's_sign": {"agree": 2, "disagree": 0}, "on_each_pair's_order": {"agree": 0, "disagree": 0, "too_close_to_tell": 1}, "mean_difference": 0.01, "mean_absolute_difference_as_percent_of_the_mean_size": 28.6, "mean_absolute_difference_in_changes_between_members_as_percent_of_their_mean_size": 100.0}, "RPBE against r²SCAN+rVV10": {"on_each_member's_sign": {"agree": 2, "disagree": 0}, "on_each_pair's_order": {"agree": 0, "disagree": 1}, "mean_difference": 0.025, "mean_absolute_difference_as_percent_of_the_mean_size": 64.3, "mean_absolute_difference_in_changes_between_members_as_percent_of_their_mean_size": 225.0}}}, {"quantity": "the saddle's energy from the gas, in eV", "methods_and_checks": ["Plane-wave PAW DFT on slabs in the DFT code, with no zero-point terms. A learned potential proposed the structures, r²SCAN+rVV10 converged them, and any other method is a single point on those. This sort of step missed our check against measurements. Against 10 barriers from the gas to the dissociation of H₂, CH₄ and NH₃ on elemental metals, derived from experiments, r²SCAN+rVV10 was off by 0.34 eV on average (55% of their mean size), and too low in 9. Of 24 differences over 0.3 eV between those cases, r²SCAN+rVV10 had the right sign in 24, and was off by 0.26 eV (35%) on average. Most of the references are for a rigid face, where ours relaxes. That of H₂ on Ru is on the way in from the gas, where ours is a later saddle. No precursor was checked. RPBE has no dispersion term, so can put a state that dispersion binds, as it does a large adsorbed molecule, far too high. The methods' agreement is therefore also counted without it."], "members": [{"member": "Cl", "r²SCAN+rVV10": -2.51, "rev-vdW-DF2": -2.1, "RPBE": -1.04}, {"member": "H (monomer)", "r²SCAN+rVV10": -3.09, "rev-vdW-DF2": -2.7, "RPBE": -2.26}], "agreement": {"margin": 0.03, "all methods but RPBE": {"on_each_member's_sign": {"agree": 2, "disagree": 0}, "on_each_pair's_order": {"agree": 1, "disagree": 0}}, "all methods": {"on_each_member's_sign": {"agree": 2, "disagree": 0}, "on_each_pair's_order": {"agree": 1, "disagree": 0}}, "rev-vdW-DF2 against r²SCAN+rVV10": {"on_each_member's_sign": {"agree": 2, "disagree": 0}, "on_each_pair's_order": {"agree": 1, "disagree": 0}, "mean_difference": 0.4, "mean_absolute_difference_as_percent_of_the_mean_size": 14.3, "mean_absolute_difference_in_changes_between_members_as_percent_of_their_mean_size": 3.4}, "RPBE against r²SCAN+rVV10": {"on_each_member's_sign": {"agree": 2, "disagree": 0}, "on_each_pair's_order": {"agree": 1, "disagree": 0}, "mean_difference": 1.15, "mean_absolute_difference_as_percent_of_the_mean_size": 41.1, "mean_absolute_difference_in_changes_between_members_as_percent_of_their_mean_size": 110.3}}}, {"quantity": "the adsorption energy, in eV", "methods_and_checks": ["Plane-wave PAW DFT on slabs in the DFT code, with no zero-point terms. A learned potential proposed the structures, r²SCAN+rVV10 converged them, and any other method is a single point on those. This sort of step missed our check against measurements. Against 10 barriers from the gas to the dissociation of H₂, CH₄ and NH₃ on elemental metals, derived from experiments, r²SCAN+rVV10 was off by 0.34 eV on average (55% of their mean size), and too low in 9. Of 24 differences over 0.3 eV between those cases, r²SCAN+rVV10 had the right sign in 24, and was off by 0.26 eV (35%) on average. Most of the references are for a rigid face, where ours relaxes. That of H₂ on Ru is on the way in from the gas, where ours is a later saddle. No precursor was checked. RPBE has no dispersion term, so can put a state that dispersion binds, as it does a large adsorbed molecule, far too high. The methods' agreement is therefore also counted without it."], "members": [{"member": "Cl", "r²SCAN+rVV10": -2.56, "rev-vdW-DF2": -2.18, "RPBE": -1.15}, {"member": "H (monomer)", "r²SCAN+rVV10": -3.18, "rev-vdW-DF2": -2.78, "RPBE": -2.34}], "agreement": {"margin": 0.03, "all methods but RPBE": {"on_each_member's_sign": {"agree": 2, "disagree": 0}, "on_each_pair's_order": {"agree": 1, "disagree": 0}}, "all methods": {"on_each_member's_sign": {"agree": 2, "disagree": 0}, "on_each_pair's_order": {"agree": 1, "disagree": 0}}, "rev-vdW-DF2 against r²SCAN+rVV10": {"on_each_member's_sign": {"agree": 2, "disagree": 0}, "on_each_pair's_order": {"agree": 1, "disagree": 0}, "mean_difference": 0.39, "mean_absolute_difference_as_percent_of_the_mean_size": 13.6, "mean_absolute_difference_in_changes_between_members_as_percent_of_their_mean_size": 3.2}, "RPBE against r²SCAN+rVV10": {"on_each_member's_sign": {"agree": 2, "disagree": 0}, "on_each_pair's_order": {"agree": 1, "disagree": 0}, "mean_difference": 1.13, "mean_absolute_difference_as_percent_of_the_mean_size": 39.2, "mean_absolute_difference_in_changes_between_members_as_percent_of_their_mean_size": 91.9}}}, {"quantity": "the reaction energy, in eV", "methods_and_checks": ["Plane-wave PAW DFT on slabs in the DFT code, with no zero-point terms. A learned potential proposed the structures, r²SCAN+rVV10 converged them, and any other method is a single point on those. This sort of step missed our check against measurements. Against 10 barriers from the gas to the dissociation of H₂, CH₄ and NH₃ on elemental metals, derived from experiments, r²SCAN+rVV10 was off by 0.34 eV on average (55% of their mean size), and too low in 9. Of 24 differences over 0.3 eV between those cases, r²SCAN+rVV10 had the right sign in 24, and was off by 0.26 eV (35%) on average. Most of the references are for a rigid face, where ours relaxes. That of H₂ on Ru is on the way in from the gas, where ours is a later saddle. No precursor was checked. RPBE has no dispersion term, so can put a state that dispersion binds, as it does a large adsorbed molecule, far too high. The methods' agreement is therefore also counted without it."], "members": [{"member": "Cl", "r²SCAN+rVV10": -4.2, "rev-vdW-DF2": -3.57, "RPBE": -2.38}, {"member": "H (monomer)", "r²SCAN+rVV10": -3.92, "rev-vdW-DF2": -3.4, "RPBE": -2.99}], "agreement": {"margin": 0.03, "all methods but RPBE": {"on_each_member's_sign": {"agree": 2, "disagree": 0}, "on_each_pair's_order": {"agree": 1, "disagree": 0}}, "all methods": {"on_each_member's_sign": {"agree": 2, "disagree": 0}, "on_each_pair's_order": {"agree": 0, "disagree": 1}}, "rev-vdW-DF2 against r²SCAN+rVV10": {"on_each_member's_sign": {"agree": 2, "disagree": 0}, "on_each_pair's_order": {"agree": 1, "disagree": 0}, "mean_difference": 0.575, "mean_absolute_difference_as_percent_of_the_mean_size": 14.2, "mean_absolute_difference_in_changes_between_members_as_percent_of_their_mean_size": 39.3}, "RPBE against r²SCAN+rVV10": {"on_each_member's_sign": {"agree": 2, "disagree": 0}, "on_each_pair's_order": {"agree": 0, "disagree": 1}, "mean_difference": 1.38, "mean_absolute_difference_as_percent_of_the_mean_size": 33.9, "mean_absolute_difference_in_changes_between_members_as_percent_of_their_mean_size": 317.9}}}]}